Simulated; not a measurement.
{"formula": "Pd8Te", "space_group": "I4/mmm", "property": "vacancy", "of": {"defect": "Pd vacancy", "site": ["Pd", "8h", 0.3314, 0.3314, 0], "charge": 0}, "method": {"name": "r²SCAN supercell, relaxed in a fixed cell", "program": "dft", "known_error": "In 25 pure metals the vacancy's energy was 0.3 eV from the measured one on average and up to 1.1 eV off; no alloy or metallic compound was checked, and of magnetic compounds only two oxides, whose O vacancies were 0.3 and 0.9 eV too high."}, "notes": ["It is in a supercell of 54 atoms that repeats every 9.3 Å.", "An element's sites are numbered in the order in which the structure lists them.", "The values leave out spin–orbit coupling."], "caution": "Some of these results are doubtful; see the notes after them.", "structure": {"cell": {"a": 8.32, "c": 4.049}, "sites": [["Pd", "8h", 0.3314, 0.3314, 0], ["Pd", "8i", 0.3343, 0, 0], ["Te", "2a", 0, 0, 0]], "relaxed_in": "r²SCAN", "starting_structure": "a calculated one from the Alexandria database"}, "values": {"formation_energy_with_its_atom_put_in_its_element_eV": 0.7, "the_same_with_no_atom_moved_eV": 0.81, "element_as": "fcc Pd (space group Fm-3m, ferromagnetic in r²SCAN, unlike the real metal; the moments lower that metal by about 10 meV per Pd atom)", "change_of_net_moment_muB": 0.0}, "ground_state": {"method": "r²SCAN", "program": "dft", "energy_above_hull_meV_per_atom": 12, "magnetic_order": "none"}, "notes_on_the_results": {"notes": ["Of the sites that DFT relaxed, the cheapest is Pd1.", "Relaxing moves the nearest atoms: 10 Pd by 0.05 Å inwards on average; 2 Te by 0.01 Å inwards.", "A learned potential (PET-OMat) gave DFT its first guesses, and found no other low minimum by pushing the atoms around this vacancy. Also relaxed: Pd2, 0.45 eV higher (its largest move is Pd's 0.09 Å). That comparison is only on the relaxation's coarser k-points.", "The crystal lies above a mixture that has elemental Pd, so Pd's chemical potential in it may be above the element's, which would raise the energy by as much."]}, "run_times": {"this_property": ["The learned potential PET-OMat, relaxations of a supercell with a vacancy (53 atoms, 2 defect positions): 35 s on 16 vCPUs (AMD EPYC).", "r²SCAN relaxation in a fixed cell, 3 runs (24 k-points): from 40 s (53 atoms, 3 steps) to 2.6 min (53 atoms, 4 steps) on 16 vCPUs, summing to 5.1 min.", "r²SCAN single point, 7 runs (53 atoms): from 48 s (24 k-points, spin-polarised) to 4.8 min (175 k-points) on 16 vCPUs, summing to 19 min.", "r²SCAN single point, 2 runs (9 atoms): 16 s (144 k-points) and 77 s (1,050 k-points) on 4 vCPUs (AMD EPYC 9R45).", "Together these used 6.7 vCPU-hours.", "Its runs, timed or not, include those on the perfect crystal, but not any shared ones behind its element's energy."]}}